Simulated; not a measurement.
{"formula": "CuInS2", "space_group": "Pna2_1", "property": "refractive index and optical absorption", "method": {"name": "r²SCAN by independent particles, moved to HSE06's gap, without excitons, local fields, phonons or spin–orbit coupling", "program": "dft", "known_error": "In our tests on 54 crystals with direct gaps over 1.2 eV, it missed the refractive index measured below the gap by 3% on average, while Abbe numbers were about a quarter too high, and absorption near the edge was often only half the measured."}, "notes": ["The onsets share the error of HSE06's gap. In our tests on 80 compounds of Cu or Ag, HSE06 missed the measured gap by 0.35 eV on average, and was usually too narrow.", "The remaining notes are on the crystal's structure and ground state.", "r²SCAN puts Cu's and Ag's filled d levels too high, so such a compound's gap is typically 0.6 to 1.1 eV too narrow, and can close."], "caution": "Some of these results are doubtful; see the notes after them.", "values": {"refractive_index_at_long_wavelengths": 2.71, "electronic_permittivity": 7.33, "refractive_index_at_589_nm": 2.8, "refractive_index_at_589_nm_by_polarisation": {"along a": 2.76, "along b": 2.79, "along c": 2.86}, "birefringence_at_long_wavelengths": 0.061, "birefringence_at_589_nm": 0.099, "abbe_number": null, "onset_of_direct_absorption_at_1_per_μm_eV": 1.24, "onset_above_band_gap_eV": 0.02, "onset_of_direct_absorption_at_10_per_μm_eV": 2.63, "direct_absorption_at_589_nm_per_μm": 7.5, "efficiency_of_an_ideal_solar_cell_0.5_μm_thick_by_direct_absorption_percent": 32.2}, "measured": ["Measured on CuInS2 (chalcopyrite, I-42d): electronic permittivity 6.3 (from refractive index squared).", "Measured on CuInS2 (chalcopyrite, I-42d): refractive index 2.6.", "Measured on CuInS2 (I-42d): refractive index 2.602 (at 2000 nm, in the basal plane).", "Measured on CuInS2 (I-42d): refractive index 2.6087 (at 1600 nm, along c, 298 K).", "Measured on CuInS2 (I-42d): refractive index 2.7907 (at 900 nm, in the basal plane).", "Measured on CuInS2 (I-42d): refractive index 2.5225 (at 10000 nm, along c).", "Measured on CuInS2 (I-42d): refractive index 2.5366 (at 10000 nm, in the basal plane).", "Measured on CuInS2 (I-42d): size of the birefringence 0.0082 (ne < no)."], "structure": {"cell": {"a": 6.769, "b": 7.797, "c": 6.432}, "sites": [["Cu", "4a", 0.0839, 0.1255, 0], ["In", "4a", 0.0869, 0.624, 0.002], ["S", "4a", 0.0714, 0.1117, 0.6425], ["S", "4a", 0.0925, 0.6389, 0.6143]], "relaxed_in": "r²SCAN", "starting_structure": "a calculated one from the Open Quantum Materials Database"}, "ground_state": {"method": "r²SCAN", "program": "dft", "energy_above_hull_meV_per_atom": 0, "magnetic_order": "none"}, "notes_on_the_results": {"notes": ["Every transition is moved up by 0.82 eV, which makes the least direct gap 1.22 eV, as in HSE06. That is also its band gap.", "The transition across r²SCAN's least direct gap, at Γ, is allowed: its Kane energy 2|p|²/m is 2.58 eV, as a mean over polarisations (3.8 along a, 3.9 along b and 0.00 along c). That is summed over the 2 transitions within about 0.03 eV of the lowest. Another strong transition lies only 0.08 eV higher, and isn't counted.", "The polarisations' onsets lie close together: their spread, from where one reaches 1 per μm to where all do, is 0.07 eV.", "Up to 8 eV, the mean ε₂, smoothed, has peaks of 5.7 at 3.7 eV and 11 at 6.2 eV.", "Light of 589 nm lies above the direct gap, so the index there is the real part of a complex one, which we haven't tested and which can change fast with the wavelength. The mean index rises by 0.0391 from 656 to 486 nm, for an Abbe number of 46.1, which doesn't count, since the crystal absorbs at or near those wavelengths.", "Sunlight (AM1.5G) offers 39.1 mA/cm² above the band gap of 1.22 eV, of which a film 500 nm thick on a mirror, with no reflection at its front, absorbs 37.9. With only the radiative loss of a perfect absorber with that gap, a film's efficiency would be 32.2%. That is as uncertain as the absorption near the edge.", "The shift exceeds the gap that it corrects, so the strength of the absorption near the edge is uncertain."]}, "run_times": {"this_property": ["HSE06 single point with band energies (16 atoms, 54 k-points, bands at 4 k-points): 38 s on 16 vCPUs (AMD EPYC).", "r²SCAN single point with independent-particle optics, 2 runs (16 atoms, 96 k-points): 46 s (1 k-point for the optics, 20 empty bands) and 17 min (65 empty bands) on 4 vCPUs (AMD EPYC).", "Together these used 82 vCPU-minutes."]}}